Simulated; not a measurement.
{"formula": "YSc3As4", "space_group": "Cmmm", "property": "relaxed structure and formation energy", "method": {"name": "r²SCAN", "program": "dft", "known_error": "On compounds other than oxides and halides in our tests, it missed measured formation enthalpies by 0.06 eV per atom and volumes by 1.6% on average. Its competing phases and elements may have used any of our builds. Put on one zero, their energies agreed within 0.13 meV per atom in nine of ten, but about one magnetic run in fifty ended in another state."}, "notes": ["A learned potential took the relaxation's first steps, and DFT finished it. No distortion of lower symmetry was looked for, except any that an order of spins or orbitals brings, so the crystal may be unstable against one.", "The hull is built from a list of measured and predicted phases of these elements, in the same method. Most of those were relaxed by a learned potential and then loosely by DFT, which in a few left the potential's cell as it was.", "In our tests the cohesive energies of 22 transition metals missed by 0.4 eV per atom on average, and a compound carries its elements' errors in proportion.", "The states at the Fermi level are averaged over about 0.1 eV.", "A label such as Sc1 counts that element's sites, in the structure's order.", "Our list of phases has no other structure of this formula, so none was compared."], "values": {"formation_energy_eV_per_atom": -1.628, "energy_above_hull_meV_per_atom": 21, "cohesive_energy_eV_per_atom": 5.09, "band_gap_eV": 0.0, "states_at_fermi_level_per_eV_per_atom": 0.1, "unenhanced_sommerfeld_coefficient_mJ_per_K2_per_mol_of_atoms": 0.25, "density_g_per_cm3": 5.04, "volume_Å3_per_atom": 21.58, "magnetic_order": "none", "dimensions_of_bonding": 3, "is_polar": false, "nearest_neighbours_Å": {"Sc–As": 2.73, "Y–As": 2.84}, "neighbours": {"Y": "6 As at 2.84 Å [YAs₆ octahedron]", "Sc1": "6 As at 2.73 Å [ScAs₆ octahedron]", "Sc2": "6 As (4 at 2.78 and 2 at 2.79 Å) [ScAs₆ octahedron]", "As1": "4 Sc (2 at 2.73 and 2 at 2.79 Å) and 2 Y at 2.84 Å", "As2": "5 Sc (1 at 2.73 and 4 at 2.78 Å) and 1 Y at 2.84 Å"}, "shortest_distances_of_other_pairs_Å": {"Y–Sc": 3.93, "Sc–Sc": 3.93, "Y–Y": 3.94}, "lowest_mixture_of_other_formulas": [{"formula": "ScAs", "space_group": "Fm-3m", "share_of_atoms": 0.75, "formation_energy_eV_per_atom": -1.593, "structure_is_from": "the Materials Project"}, {"formula": "YAs", "space_group": "Fm-3m", "share_of_atoms": 0.25, "formation_energy_eV_per_atom": -1.816, "structure_is_from": "the Materials Project"}], "energy_above_that_mixture_meV_per_atom": 21}, "structure": {"cell": {"a": 7.869, "b": 11.137, "c": 3.94}, "sites": [["Y", "2a", 0, 0, 0], ["Sc", "2b", 0.5, 0, 0], ["Sc", "4f", 0.25, 0.25, 0.5], ["As", "4h", 0.2604, 0, 0.5], ["As", "4i", 0, 0.2552, 0]], "relaxed_in": "r²SCAN", "before_relaxation": {"source": "a calculated one from the Alexandria database", "space_group": "Cmmm", "cell": {"a": 7.886, "b": 11.156, "c": 3.949}, "sites": [["Y", "2a", 0, 0, 0], ["Sc", "2b", 0.5, 0, 0], ["Sc", "4f", 0.25, 0.25, 0.5], ["As", "4h", 0.2607, 0, 0.5], ["As", "4i", 0, 0.2554, 0]]}}, "notes_on_the_results": {"notes": ["Through its 6 As, Y shares edges with 2 Y and 10 Sc, and corners with 6 Sc. Through its 6 As, Sc1 shares edges with 2 Y and 10 Sc, and corners with 6 Y. Through its 6 As, Sc2 shares edges with 4 Y and 8 Sc, and corners with 6 Sc (Sc–As–Sc 177 to 178°).", "The formation energy is relative to hcp Y (ferromagnetic in r²SCAN, unlike the real metal; the moments lower that metal by about 40 meV per Y atom), hcp Sc (ferromagnetic in r²SCAN, unlike the real metal; the moments lower that metal by about 40 meV per Sc atom) and black As (not its usual form).", "No lower state came from starting with parallel spins.", "Its electrons could fill whole bands, but these overlap the next by at least 1.00 eV."]}, "run_times": {"relaxation_and_ground_state": ["The learned potential PET-MAD, first guess at the structure, which DFT may not use (8 atoms): 14 s on 4 vCPUs (AMD EPYC).", "r²SCAN single point, 5 runs (8 atoms): from 9 s (54 k-points, spin-polarised) to 19 s (540 k-points) on 4 vCPUs (AMD EPYC), summing to 62 s.", "r²SCAN relaxation (8 atoms, 240 k-points, 4 steps): 8 s on 16 vCPUs (AMD EPYC).", "r²SCAN single point with band energies (8 atoms, 250 k-points, bands at 198 k-points): 9 s on 16 vCPUs (AMD EPYC).", "Together these used 9.6 vCPU-minutes."]}}